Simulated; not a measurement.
{"formula": "Ra2PtH4", "space_group": "I4/mmm", "property": "spin–orbit splittings at the band edges", "method": {"name": "r²SCAN with spin–orbit coupling", "program": "dft", "known_error": "In our tests on 11 semiconductors with no atom heavier than tellurium, r²SCAN's split-off energies were typically 5% under the measured ones (in Carrier and Wei, arXiv:cond-mat/0403409), while its gaps are usually too narrow, and its spin splittings have had only one test against measurement (Sakano et al., arXiv:1205.3005)."}, "notes": ["The bands, and so the gap, were made self-consistent with spin–orbit coupling, with no atom moved.", "The crystal has an inversion, which with time reversal keeps every level twofold, so no band's spins are split.", "Coordinates of k are in the reciprocal axes of the conventional cell.", "The remaining notes are on the crystal's structure and ground state.", "Nearly all the compounds of Ra from which the hull is built are copies of like elements' compounds, so a missing competing phase is likelier than usual.", "The gap in r²SCAN is typically 20 to 30% too narrow, by our tests.", "With spin–orbit coupling a gap in r²SCAN is usually too narrow, so it needn't be nearer the real one than the gap without."], "structure": {"cell": {"a": 4.237, "c": 14.856}, "sites": [["Ra", "4e", 0, 0, 0.3628], ["Pt", "2a", 0, 0, 0], ["H", "4d", 0, 0.5, 0.25], ["H", "4e", 0, 0, 0.1114]], "relaxed_in": "r²SCAN", "starting_structure": "a guess, made by putting other elements into another crystal's structure, with its cell estimated from like compounds, by learned potentials and a fit to DFT's volumes"}, "values": {"r²SCAN_gap_without_the_coupling_eV": 2.13, "r²SCAN_gap_with_the_coupling_eV": 1.88, "valence_top_at": "zone-boundary point k = (0.5, 0, 0.5)", "conduction_bottom_at": "near k = (0.53, 0.22, 0)", "valence_spin_splitting_meV": 0, "valence_spin_splitting_coefficient_α_eV_Å": 0, "conduction_spin_splitting_meV": 0, "conduction_spin_splitting_coefficient_α_eV_Å": 0}, "ground_state": {"method": "r²SCAN", "program": "dft", "energy_above_hull_meV_per_atom": 0, "magnetic_order": "none"}, "notes_on_the_results": {"notes": ["Without the coupling, neither edge is a threefold level that lies clear of the other bands, so no split-off energy is given."]}, "run_times": {"this_property": ["r²SCAN+SOC single point with band energies (7 atoms, 64 k-points, with a search for the band edges over many further k-points): 61 s on 16 vCPUs (Intel Xeon)."]}}